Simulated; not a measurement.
{"formula": "AgI3O8", "space_group": "I-4", "property": "relaxed structure and formation energy", "method": {"name": "r²SCAN", "program": "our DFT code", "known_error": "On oxides and halides in our tests, it missed measured formation enthalpies by 0.07 eV per atom and volumes by 1% on average. Its competing phases and elements may have used any of our builds. Put on one zero, their energies agreed within 0.13 meV per atom in nine of ten, but about one magnetic run in fifty ended in another state."}, "notes": ["A learned potential took the relaxation's first steps, and DFT finished it. No distortion of lower symmetry was looked for, except any that an order of spins or orbitals brings, so the crystal may be unstable against one.", "The values with spin–orbit coupling rest on a further run, with no atom moved. All the others leave it out. In our tests on six compounds, our DFT code and VASP differed by 0.01 eV per atom on average in the coupling's effect on the formation energy.", "The hull is built from a list of measured and predicted phases of these elements, in the same method. Most of those were relaxed by a learned potential and then loosely by DFT, which in a few left the potential's cell as it was.", "In our tests the cohesive energies of 22 transition metals missed by 0.4 eV per atom on average, and a compound carries its elements' errors in proportion.", "A label such as Ag1 counts that element's sites, in the structure's order.", "The formation energy is relative to fcc Ag, solid I₂ and O₂ molecules.", "r²SCAN puts Cu's and Ag's filled d levels too high, so such a compound's gap is typically 0.8 to 1.5 eV too narrow, and can close.", "With spin–orbit coupling a gap in r²SCAN is usually too narrow, so it needn't be nearer the real one than the gap without."], "caution": "Some of these results are doubtful; see the notes after them.", "structure": {"cell": {"a": 8.178, "c": 23.468}, "sites": [["Ag", "4e", 0, 0, 0.1295], ["Ag", "4f", 0, 0.5, 0.1166], ["I", "4e", 0, 0, 0.3432], ["I", "4f", 0, 0.5, 0.5953], ["I", "8g", 0.2187, 0.2517, 0.2196], ["I", "8g", 0.2272, 0.2526, 0.4718], ["O", "8g", 0.0028, 0.2734, 0.2076], ["O", "8g", 0.0112, 0.2356, 0.46], ["O", "8g", 0.0441, 0.8343, 0.706], ["O", "8g", 0.052, 0.6665, 0.953], ["O", "8g", 0.0696, 0.7643, 0.0721], ["O", "8g", 0.0788, 0.7457, 0.8268], ["O", "8g", 0.0802, 0.7606, 0.3371], ["O", "8g", 0.0904, 0.7336, 0.588]], "relaxed_in": "r²SCAN", "before_relaxation": {"source": "a measured one from the Crystallography Open Database", "space_group": "I-4", "cell": {"a": 8.128, "c": 23.46}, "sites": [["Ag", "4e", 0, 0, 0.13], ["Ag", "4f", 0, 0.5, 0.1164], ["I", "4e", 0, 0, 0.344], ["I", "4f", 0, 0.5, 0.596], ["I", "8g", 0.2217, 0.2507, 0.2197], ["I", "8g", 0.2292, 0.2521, 0.4717], ["O", "8g", 0.0049, 0.2699, 0.2077], ["O", "8g", 0.0116, 0.2364, 0.4602], ["O", "8g", 0.0478, 0.8346, 0.7047], ["O", "8g", 0.055, 0.6662, 0.9514], ["O", "8g", 0.0671, 0.768, 0.0699], ["O", "8g", 0.0739, 0.7397, 0.8239], ["O", "8g", 0.085, 0.7615, 0.3378], ["O", "8g", 0.0934, 0.733, 0.5881]]}}, "values": {"formation_energy_eV_per_atom": -0.266, "energy_above_hull_meV_per_atom": 0, "cohesive_energy_eV_per_atom": 2.71, "band_gap_eV": 2.67, "gap_is_direct": false, "least_direct_gap_eV": 2.68, "density_g_per_cm3": 5.22, "volume_Å3_per_atom": 16.35, "magnetic_order": "none", "formation_energy_with_spin_orbit_eV_per_atom": -0.249, "band_gap_with_spin_orbit_eV": 2.44, "least_direct_gap_with_spin_orbit_eV": 2.47, "dimensions_of_bonding": 3, "is_polar": false, "nearest_neighbours_Å": {"I–O": 1.79, "Ag–O": 2.41}, "neighbours": {"Ag1": "6 O (2 at 2.41, 2 at 2.42 and 2 at 2.89 Å) [2 more O at 3.37 Å]", "Ag2": "8 O (4 at 2.47 to 2.48 and 4 at 2.81 to 2.83 Å)", "I1 and I2": "4 O (2 at 1.82 and 2 at 2.06 to 2.07 Å, the nearest two 101 to 103° apart)", "I3 and I4": "4 O (3 at 1.79 to 1.96 and 1 at 2.43 to 2.47 Å) [IO₃ trigonal pyramid]", "O1": "1 I at 1.80 Å and 2 Ag at 2.83 and 2.89 Å", "O2": "1 I at 1.79 Å and 1 Ag at 2.81 Å (I–O–Ag 94°)", "O3 and O4": "2 I (1 at 1.82 and 1 at 2.43 to 2.47 Å) (136 to 139° apart)", "O5": "1 I at 1.81 Å and 2 Ag at 2.42 and 2.47 Å", "O6": "1 I at 1.81 Å and 1 Ag at 2.41 Å (I–O–Ag 109°)", "O7": "2 I at 1.94 and 2.07 Å (116° apart) and 1 Ag at 2.48 Å", "O8": "2 I at 1.96 and 2.06 Å (117° apart)"}, "lowest_mixture_of_other_formulas": [{"formula": "I2O5", "space_group": "P2_1/c", "share_of_atoms": 0.583, "formation_energy_eV_per_atom": -0.221, "structure_is_from": "the Materials Project"}, {"formula": "AgIO3", "space_group": "Pbca", "share_of_atoms": 0.417, "formation_energy_eV_per_atom": -0.319, "structure_is_from": "the Materials Project"}], "energy_above_that_mixture_meV_per_atom": -4}, "measured": ["Measured at an unlisted temperature: a = 8.128 Å and c = 23.460 Å (Xu et al., Chemistry of Materials, 2014; COD 4001945). The relaxed volume is 1.3% larger. In the measured cell, the relaxed fractional coordinates put every atom within 0.10 Å of its measured place.", "Measured: volume 16.15 Å³/atom (293 K, diffraction)."], "notes_on_the_results": {"notes": ["Through its 6 O, Ag1 shares edges with 2 Ag and 2 I, and corners with 2 I. Through its 8 O, Ag2 shares edges with 2 Ag and 4 I, and corners with 2 I. Through its 4 O, each I shares edges with 0 to 2 Ag, and corners with 0 to 2 Ag and 2 to 4 I (I–O–I 116 to 139°).", "The strongest bonds, judged by their lengths, form a three-dimensional network, which would be layers without the I–O bonds of 2.47 Å or more.", "Another structure of this formula, a measured one (COD 4001944) in space group Pnc2, is level with the crystal, and has nearly the same volume.", "The relaxed crystal is itself among the listed phases, one from the Materials Project, and the Materials Project or the COD lists a sample in its space group.", "No moments survive from a start with parallel spins.", "The band gap is indirect, from a point near k = (0.2, 0.39, 0.07) to Γ. The least direct gap lies at Γ. Here k is in the reciprocal axes of the conventional cell.", "Its band edges weren't searched for again with spin–orbit coupling, so its gap with that may be too wide."]}, "run_times": {"relaxation_and_ground_state": ["The learned potential PET-MAD, first guess at the structure, which DFT may not use (48 atoms): 17 s on 4 vCPUs (AMD EPYC).", "Our DFT code, r²SCAN single point, 2 runs (48 atoms): 15 s (16 k-points, spin-polarised) and 27 s (75 k-points) on 16 vCPUs (Intel Xeon).", "Our DFT code, r²SCAN single point (48 atoms, 9 k-points): 22 s on 4 vCPUs (Intel Xeon).", "Our DFT code, r²SCAN relaxation (48 atoms, 16 k-points, 9 steps): 44 s on 16 vCPUs (Intel Xeon).", "Our DFT code, r²SCAN single point with band energies, 3 runs (48 atoms, 16 k-points): from 14 s (bands at 15 k-points) to 90 s (bands at 38 k-points) on 16 vCPUs, summing to 2.1 min.", "Our DFT code, r²SCAN+SOC single point with band energies (48 atoms, 9 k-points, bands at 11 k-points): 58 s on 16 vCPUs (AMD EPYC).", "Together these used 74 vCPU-minutes."]}}